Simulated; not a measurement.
{"formula": "HgGeS", "space_group": "P3m1", "property": "lattice thermal conductivity", "of": {"temperature_K": 300}, "method": {"name": "the phonons' Boltzmann equation by relaxation times, with three-phonon and isotope scattering, and wave-like tunnelling between branches, on forces from r²SCAN+rVV10", "program": "The DFT code and phono3py 4.13, with our own scripts for the force constants", "known_error": "In our tests near 300 K, some in PBEsol, crystals that were too anharmonic for this method or had imaginary modes came out at 0.3 to 4 times the measured value."}, "notes": ["The crystal is taken as perfectly ordered, and any mixing of its elements on one kind of site, as in a solid solution, would usually lower the conductivity, and greatly if their masses differ widely.", "Wavevectors q are in the reciprocal axes of the conventional cell.", "The values leave out spin–orbit coupling.", "The remaining notes are on the crystal's structure and ground state.", "Without spin–orbit coupling, a narrow gap in r²SCAN+rVV10 of a compound of Sb, Te, Hg or Tl can be too wide as well as too narrow."], "caution": "Some of these results are doubtful; see the notes after them.", "values": {"conductivity_W_per_m_K": null}, "structure": {"cell": {"a": 3.438, "c": 7.331}, "sites": [["Hg", "1a", 0, 0, 0], ["Ge", "1b", "1/3", "2/3", 0.3986], ["S", "1c", "2/3", "1/3", 0.5833]], "relaxed_in": "r²SCAN+rVV10", "starting_structure": "a calculated one from the Alexandria database"}, "ground_state": {"method": "r²SCAN+rVV10", "program": "dft", "energy_above_hull_meV_per_atom": 83, "magnetic_order": "none"}, "notes_on_the_results": {"notes": ["The conductivity isn't settled, since the fitted force constants give imaginary phonons, among them one of 6i cm⁻¹ at q = (1/6, 1/6, 0) (in the Brillouin zone of P3m1), moving the atoms mostly perpendicular to c, with 94% of its kinetic energy on Hg, which may be the fit's error or a real instability.", "With the imaginary modes simply left out, phono3py gives 0.86 W/(m K) at 300 K, as a mean over directions, with principal values from 0.12 to 1.2. That is by relaxation times and tunnelling, and without four-phonon scattering. It may be far off, and counts as no value. In our test in DFT, five real crystals with modes of up to 110i cm⁻¹ came out at 0.3 to 1.9 times their measured conductivities.", "In its harmonic spectrum, by frozen waves, a mode at Γ or on the zone's boundary is too soft, beside the calculation's noise, to be sure of its frequency or that it's real."]}, "run_times": {"this_property": ["Drawing of randomly displaced supercells: 1 s on 4 vCPUs (AMD EPYC).", "r²SCAN+rVV10 single point, 34 runs: from 8 s (24 atoms, 15 k-points) to 24 s (30 atoms, 3×3×3 k-mesh) on 16 vCPUs, summing to 7.5 min.", "r²SCAN+rVV10 single point, 98 runs: from 9 s (21 atoms, 2×2×2 k-mesh) to 25 s (24 atoms, 12 k-points) on 4 vCPUs (AMD EPYC), summing to 29 min.", "r²SCAN DFPT permittivity and Born charges with their ground state (3 atoms, 243 k-points, 1,944-point k-mesh for the density and further k-points of its own for the field's response): 84 s on 4 vCPUs (AMD EPYC).", "phono3py, harmonic phonons, after a fit of force constants to given forces (3 atoms, 5,819 q-points): 10 s on 16 vCPUs (AMD EPYC).", "phono3py, phonon Boltzmann transport by relaxation times with three-phonon scattering, after a fit of force constants to given forces (3 atoms, 5,819 q-points): 5.8 min on 16 vCPUs (AMD EPYC).", "Together these used 5.6 vCPU-hours."]}}